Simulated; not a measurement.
{"property": "adsorption energy", "adsorbate": "aniline", "adsorbate_name": "aniline", "adsorbate_formula": "C6H7N", "surface": "bare Re(0001)", "series": ["Adsorption of aniline on the close-packed faces of bare metals, changing the metal"], "definition": "The energy of the slab with one adsorbate, less those of the relaxed clean slab and the free adsorbate, so that a negative one means binding. It has no zero-point, thermal or spin–orbit term.", "method": "Plane-wave PAW DFT, with a dipole correction and Gaussian smearing of 0.2 eV, extrapolated to none. r²SCAN+rVV10 relaxed the slabs at a cutoff of 570 eV with a shifted 2×2 mesh, and their energies are single points with a Γ-centred 3×3 mesh. rev-vdW-DF2 and vdW-DF2 each relaxed the lowest structure and its references again, with no search of its own (so a looser form may be lower in it) and with the slab scaled to its own lattice, at 510 eV (570 for vdW-DF2). The free adsorbate is in a box, at Γ with 0.01 eV of smearing, relaxed from a conformer that the learned potential OrbMol chose. The DFT code's cutoffs are the middle of a smooth edge, and its single points have its search for lower electronic states. The slab's runs have no spin.", "slab": "The slab was cut from the bulk crystal, with 4 atomic layers. The lowest 2 are held at the bulk's places. Its cell has 64 Re, and one adsorbate on one side, which is 0.95 per nm².", "search": "The learned potential PET-MAD with D3 and another learned potential proposed poses from 240 starts and 62 further moves. DFT took a few steps in 8 trials, and went on to relax 2. The search was for the whole molecule, and didn't look for its reactions, whose products may lie much lower. Starts were put in contact, so a barrier may lie between the gas and a structure here.", "known_errors": "Against 16 measured energies of NH₃ and small organic molecules on Cu, Ag, Au and Pt, r²SCAN+rVV10 failed our check. It missed them by 0.22 eV on average (31% of their mean), always binding too strongly, and changes between like cases by 0.22 eV (42%). The other methods' errors in the energies were 11% in rev-vdW-DF2, 34% in vdW-DF2 and 55% in RPBE (4 cases). Against the RPA on its own structures, on Cu, Ru, Mo and TiN, r²SCAN+rVV10 bound molecules more strongly by 0.42 eV on average (44%, in 38 cases), and atoms and radicals by 0.45 eV (12%, in 17). rev-vdW-DF2 did so by 21% and 13%. In 70 random cases, two searches that were at least as thorough as this one differed by over 0.05 eV in five (by up to 1.2 eV, or about 50%), and in a sixth only one of them found a minimum with the molecule whole. So a lower structure is missed in a few per cent or more. In 25 cases, 1.3 to 2 times the area moved the energy by 0.02 eV on average (1%), and 0.19 at most. On ten metallic faces two more held layers moved CO's and O's energies by 0.06 eV on average (2%), and by 0.13 at most.", "adsorption_energy_eV": {"r²SCAN+rVV10": -3.06, "rev-vdW-DF2": -2.66, "vdW-DF2": -1.01}, "agreement": "The 3 functionals agree on the sign. They span 2.05 eV, or 67% of r²SCAN+rVV10's value.", "log10_of_the_desorption_rate_per_s": {"about": "Only an estimate, which takes the binding energy for the barrier. Its prefactor of 1e16 per second is assumed, and could be off by two or three powers of ten. Each 0.1 eV of error in the energy is about another, and r²SCAN+rVV10 mostly binds too strongly, so the true rate is probably higher, and may lie outside the range. A reaction may come first.", "150 °C": {"r²SCAN+rVV10": -20, "range_over_the_functionals": [-20, 4]}, "300 °C": {"r²SCAN+rVV10": -11, "range_over_the_functionals": [-11, 7]}}, "in_r²SCAN+rVV10": {"geometry": {"about": "A bond here is a distance within 0.4 Å of the sum of two covalent radii, or 0.3 Å with H.", "binding": "3 of its C are each bonded to 1 Re of the surface; its N is bonded to 1 Re of the surface; 2 of its C are each bonded to 2 Re of the surface.", "bonds_to_the_surface": {"adsorbate C (which had bonds to 2 C and 1 H) to surface Re": {"ang": [2.19, 2.21, 2.22, 2.55, 2.57, 2.58, 2.58], "bond_index_ICOBI": [0.4, 0.38, 0.38, 0.19, 0.18, 0.17, 0.17]}, "adsorbate N (which had bonds to 1 C and 2 H) to surface Re": {"ang": [2.3], "bond_index_ICOBI": [0.28]}}, "height_of_its_lowest_C_over_the_outermost_Re_ang": 2.1, "its_most_changed_bonds_free_and_adsorbed_ang": {"C–C": [[1.386, 1.447], [1.386, 1.446], [1.39, 1.444], [1.39, 1.441]], "C–N": [[1.39, 1.42]], "C–H": [[1.084, 1.097], [1.084, 1.095], [1.085, 1.083], [1.085, 1.083]]}, "largest_move_in_the_slab_but_for_H_ang": {"Re": 0.06}, "shortest_distance_to_its_periodic_images_ang": 5.67}, "parts_of_the_energy_eV": {"straining_the_slab": 0.14, "straining_the_adsorbate": 1.31, "between_its_periodic_images_without_the_slab": 0.01, "joining_the_two_in_those_shapes": -4.52}, "rVV10's_term_within_the_whole_eV": -0.89, "bader_charges_e": {"net_on_the_adsorbate's_atoms": -0.6, "at_its_closest_bonds_before_and_after": {"adsorbate N (which had bonds to 1 C and 2 H)": [-1.15, -1.16], "adsorbate C (which had bonds to 2 C and 1 H)": [-0.02, -0.15], "surface Re": [-0.08, 0.17]}}, "dipole_of_the_free_adsorbate_debye": 1.7, "work_function_clean_and_covered_eV": [5.11, 3.6], "d_band_centre_of_the_clean_site_from_the_fermi_level_eV": {"Re": -0.39}, "other_relaxed_structures": [{"binding": "4 of its C are each bonded to 1 Re of the surface; 1 of its C is bonded to 2 Re of the surface.", "closest_bonds": ["adsorbate C (which had bonds to 2 C and 1 H) to surface Re, 2.19 Å", "adsorbate C (which had bonds to 2 C and 1 H) to surface Re, 2.19 Å"], "energy_from_the_same_zero_eV": -2.36}], "structure": {"about": "In Å, from the slab's nearest atom, with z along the outward normal.", "cell_ang": [[11.006, 0.0, 0.0], [-5.503, 9.532, 0.0], [0.0, 0.0, 28.0]], "adsorbate": ["N -3.88 -2.23 2.26", "C -2.65 -1.51 2.16", "C -1.43 -2.26 2.20", "C -0.20 -1.51 2.08", "C -0.17 -0.07 2.19", "C -1.43 0.62 2.05", "C -2.69 -0.08 2.20", "H -3.79 -3.14 2.68", "H -4.63 -1.70 2.67", "H -1.42 -3.24 2.66", "H 0.72 -2.04 2.35", "H 0.67 0.42 2.65", "H -1.44 1.68 2.32", "H -3.54 0.42 2.65"], "nearest_atoms_of_the_slab": ["Re 0.00 0.00 0.00", "Re -2.79 0.02 -0.01", "Re -1.38 -2.42 -0.01", "Re -4.18 -2.42 -0.01", "Re -1.40 2.41 -0.06", "Re 1.39 -2.42 -0.06", "Re -5.55 0.01 -0.09", "Re -2.77 -4.81 -0.08", "Re -4.17 2.38 -0.07", "Re 1.37 2.38 -0.06", "Re -0.02 -4.79 -0.07", "Re 2.74 0.00 -0.07", "Re -6.91 -2.39 -0.07", "Re -5.53 -4.79 -0.06"]}}, "as_the_other_functionals_relaxed_it": {"rev-vdW-DF2": {"lattice_longer_by_percent": 0.5, "binding": "5 of its C are each bonded to 1 Re of the surface; its N is bonded to 1 Re of the surface.", "bond_from_its_C_to_Re_ang": 2.22}, "vdW-DF2": {"lattice_longer_by_percent": 3.0, "binding": "Its N is bonded to 1 Re of the surface.", "bond_from_its_N_to_Re_ang": 2.47}}, "orbital_levels_from_the_vacuum_eV": {"about": "An empty level within 1.2 eV of the vacuum is left out.", "r²SCAN+rVV10": {"free_adsorbate": {"highest_filled": -5.13}}}, "runs_below": "They are those on the slab with its adsorbate, and any that ran out of memory. The references' had like inputs, and are left out with their warnings. The first steps were stopped after six on purpose, which the DFT code can call a failure.", "run_times": ["relaxations with a learned potential, and not DFT (78 atoms): 22 s on one shared H100.", "search for poses with the learned potential PET-MAD-S 1.6.0 and D3 (78 atoms): 1,255 s on 16 vCPUs (AMD EPYC).", "r²SCAN+rVV10 first steps from several poses in the DFT code, 2 runs (78 atoms): 576 to 1,132 s each on 8 vCPUs (AMD EPYC, Intel Xeon).", "r²SCAN+rVV10 relaxation, 2 runs (78 atoms): 260 to 385 s each on 8 vCPUs (AMD EPYC).", "run in the DFT code that needed more memory: 1,077 s on 8 vCPUs (Intel Xeon).", "r²SCAN+rVV10 single point (78 atoms): 676 s on 16 vCPUs (Intel Xeon).", "r²SCAN+rVV10 single point (78 atoms): 371 s on 8 vCPUs (AMD EPYC).", "rev-vdW-DF2 relaxation (78 atoms): 164 s on 8 vCPUs (AMD EPYC).", "rev-vdW-DF2 single point (78 atoms): 145 s on 8 vCPUs (Intel Xeon).", "vdW-DF2 relaxation (78 atoms): 560 s on 8 vCPUs (AMD EPYC).", "vdW-DF2 single point (78 atoms): 259 s on 8 vCPUs (Intel Xeon)."]}